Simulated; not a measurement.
{"formula": "CuPtSbSe3", "space_group": "P2_12_12_1", "property": "electric field gradients and quadrupole couplings", "method": {"name": "r²SCAN", "program": "dft", "known_error": "In our tests on 74 crystals, 83 quadrupole couplings of various elements lay typically 10% from the measured ones, and within 25% four times in five, though small ones can be far off."}, "notes": ["The gradients are for atoms at rest. Vzz is the tensor's principal value of largest size. A coupling is the size of eQVzz/h, for the isotope's tabulated quadrupole moment Q (Stone, IAEA, INDC(NDS)-0833, 2021). A site's number counts its element's sites in the structure's order.", "Spin–orbit coupling is left out, which can move the gradients at and beside Pt and Sb. In our tests it moved some heavy elements' by next to nothing, and Bi's in Bi₂Se₃ by over half.", "The remaining notes are on the crystal's structure and ground state.", "r²SCAN puts Cu's and Ag's filled d levels too high, so such a compound's gap is typically 0.6 to 1.1 eV too narrow, and can close."], "caution": "The crystal's structure or ground state is in some doubt; see the notes after the results.", "structure": {"cell": {"a": 5.078, "b": 7.986, "c": 13.235}, "sites": [["Cu", "4a", 0.033, 0.1142, 0.4435], ["Pt", "4a", 0.0165, 0.6403, 0.7471], ["Sb", "4a", 0.0917, 0.1287, 0.1406], ["Se", "4a", 0.2369, 0.1392, 0.9146], ["Se", "4a", 0.2447, 0.6295, 0.9119], ["Se", "4a", 0.2523, 0.6165, 0.2013]], "relaxed_in": "r²SCAN", "starting_structure": "a calculated one from the Open Quantum Materials Database"}, "values": {"sites": {"Cu": {"Vzz_1e21_V_per_m2": 2.61, "asymmetry": 0.31, "Vzz_axis": "at 81° to its shortest bond (to Se)", "isotope": "63Cu", "quadrupole_coupling_size_MHz": 13.9, "highest_NQR_line_MHz": 7.05}, "Pt": {"Vzz_1e21_V_per_m2": null}, "Sb": {"Vzz_1e21_V_per_m2": -16.8, "asymmetry": 0.68, "isotope": "121Sb", "quadrupole_coupling_size_MHz": 221, "highest_NQR_line_MHz": 61.7}, "Se1": {"Vzz_1e21_V_per_m2": -22.4, "asymmetry": 0.3}, "Se2": {"Vzz_1e21_V_per_m2": -19.0, "asymmetry": 0.34}, "Se3": {"Vzz_1e21_V_per_m2": -10.3, "asymmetry": 0.15}}}, "ground_state": {"method": "r²SCAN", "program": "dft", "energy_above_hull_meV_per_atom": 20, "magnetic_order": "none"}, "notes_on_the_results": {"notes": ["In 10²¹ V/m², Vzz comes out as +16.2 (asymmetry 0.16) at Pt. That isn't given as a value, since it's what is left of large parts that cancel, on which our codes have disagreed.", "By Löwdin's projections, Cu's d orbitals hold 9.76 electrons, and dxy + dx²−y² − (dxz + dyz)/2 − dz² is 0.00, with z along the axis of Vzz. These counts move charge from anions to cations, so they compare only between sites with like neighbours, and to about 0.03 electron. A positive imbalance makes Vzz more positive, but uneven p orbitals, which aren't counted, often outweigh it.", "The remaining notes are on the crystal's structure and ground state.", "The ground state's band edges weren't searched for again with spin–orbit coupling, so its gap with that may be too wide."]}, "run_times": {"this_property": ["r²SCAN single point with electric field gradients (24 atoms, 80 k-points): 32 s on 16 vCPUs (AMD EPYC).", "r²SCAN single point (24 atoms, 80 k-points): 44 s on 16 vCPUs (AMD EPYC).", "Together these used 20 vCPU-minutes."]}}